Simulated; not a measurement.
{"material": "amorphous Ge₄₉In₁₉Te₃₂", "nominal_atomic_percent": {"Ge": 49.0, "In": 19.0, "Te": 32.0}, "how_its_cells_were_made": "A learned potential (a NEP) cooled 6 melts of about 100 atoms (starting temperature 1200 K) at 0.7 K/ps, under 0.3 GPa, and another, PET-MAD, annealed them. VASP, in r²SCAN+rVV10 without spin, then relaxed each glass's atoms and volume at 0 K. The melts were cooled under a load, which was chosen to bring six trial glasses near their measured densities. So fast a quench leaves more disorder than a real glass has, and the composition may really crystallise or unmix.", "cell": "Number 2 of 6. One cell's values scatter about the glass's.", "atoms_in_the_cell": {"Ge": 51, "In": 20, "Te": 33}, "structure": {"method": "A learned potential's quench, last relaxed in r²SCAN+rVV10 by our DFT code.", "cubic_cell_side_angstrom": 14.38, "positions_angstrom": {"Ge": [[10.0, 12.65, 10.92], [9.26, 4.47, 2.9], [12.86, 1.3, 9.72], [5.61, 10.19, 0.51], [3.85, 8.47, 13.88], [1.83, 4.14, 14.02], [12.44, 5.27, 0.31], [12.61, 2.97, 1.21], [11.98, 5.26, 8.33], [10.57, 0.57, 10.2], [13.57, 3.37, 8.49], [3.8, 6.24, 2.39], [12.88, 7.09, 6.88], [0.6, 3.75, 11.91], [6.14, 12.31, 3.59], [11.91, 12.76, 7.53], [11.08, 2.83, 3.23], [0.18, 12.03, 10.87], [13.18, 5.46, 12.28], [11.71, 1.66, 13.62], [13.85, 13.56, 8.9], [9.31, 13.61, 4.45], [9.8, 2.0, 12.02], [11.22, 5.58, 10.69], [1.43, 3.75, 9.56], [8.61, 3.31, 8.56], [6.15, 3.71, 8.34], [1.52, 13.91, 7.48], [8.99, 0.87, 8.37], [8.9, 5.48, 5.19], [1.02, 1.01, 5.44], [13.59, 1.74, 12.0], [6.44, 4.48, 14.2], [10.49, 0.18, 6.47], [4.63, 2.57, 4.69], [2.38, 1.41, 9.0], [0.66, 14.16, 12.25], [9.01, 11.42, 3.16], [9.22, 4.09, 10.88], [7.21, 5.15, 11.9], [6.43, 5.98, 5.27], [4.96, 5.68, 7.32], [5.38, 4.63, 3.52], [11.34, 2.38, 5.7], [1.95, 5.2, 4.3], [7.11, 3.6, 2.08], [10.18, 4.24, 6.92], [0.71, 2.58, 1.27], [1.18, 10.0, 7.77], [13.26, 9.14, 0.04], [13.72, 2.71, 6.16]], "In": [[1.92, 6.73, 0.39], [11.67, 13.5, 14.32], [7.03, 0.92, 1.78], [12.94, 9.45, 9.85], [2.73, 7.43, 5.88], [13.59, 12.48, 1.63], [6.96, 8.55, 5.74], [10.31, 9.01, 14.24], [4.16, 0.27, 1.59], [12.8, 11.53, 5.42], [7.61, 12.46, 12.39], [3.3, 11.7, 11.19], [10.44, 8.44, 8.14], [3.33, 5.8, 9.62], [2.25, 10.45, 3.31], [4.25, 12.48, 7.15], [2.32, 2.33, 3.37], [8.54, 8.65, 2.28], [6.8, 0.09, 9.63], [6.7, 7.66, 11.06]], "Te": [[9.81, 11.48, 8.55], [2.98, 3.93, 6.41], [5.81, 6.91, 0.6], [1.29, 0.1, 0.45], [7.03, 11.31, 5.93], [4.2, 3.02, 14.19], [3.07, 0.48, 11.34], [1.25, 10.63, 0.68], [0.75, 7.32, 8.39], [9.99, 0.65, 2.31], [7.35, 1.05, 12.45], [10.42, 7.99, 11.21], [6.07, 11.82, 9.99], [0.01, 7.84, 12.27], [7.59, 7.43, 8.41], [4.82, 12.52, 13.78], [3.46, 12.86, 4.1], [3.84, 9.57, 7.59], [7.54, 9.53, 12.98], [4.36, 8.63, 3.54], [13.71, 5.09, 4.93], [11.58, 10.54, 3.09], [9.86, 5.71, 0.6], [9.28, 12.08, 0.47], [12.11, 11.61, 12.08], [13.58, 13.93, 4.11], [9.78, 7.94, 5.0], [6.91, 0.33, 4.76], [4.88, 1.32, 7.86], [0.34, 9.43, 5.14], [13.75, 7.08, 1.78], [5.25, 3.76, 10.82], [3.88, 8.28, 11.17]]}}, "density": {"method": "The volume that VASP's r²SCAN+rVV10 gave after the learned potential's quench.", "known_error": "It was about 4% under the measured density in 32 chalcogenide glasses and films.", "g_per_cm3": 5.7}, "thermal_conductivity": {"method": "Calculated by the harmonic theory of Allen and Feldman, in r²SCAN+rVV10 without spin, by our plane-wave PAW DFT code. That relaxed the cell's atoms again at its volume, to 0.003 eV/Å, and found its force constants by perturbation theory, at 300 eV and Γ. They were interpolated to 4×4×4 wavevectors. The long-ranged forces of the Born charges are left out in this cell, where the filled and empty levels at that k-point, which may be a defect's, lie within 0.5 eV, and the levels there are smeared by 0.05 eV. A mode's diffusivity sums its couplings to the others by the heat flux, and we gave that sum's delta function a Gaussian's standard deviation of 0.34 meV, which is four spacings of the lower half of the modes. The modes have Bose–Einstein statistics, and the structure is frozen at every temperature. Anharmonicity, the long free paths of sound waves, any electrons' heat and a film's interfaces are left out.", "known_error": "It usually reads low, and it failed its check on changes. For about 35 chalcogenide glasses and films at room temperature, it gave a median of about 0.75 of the measured value, and 0.6 to 1.15 for eight in ten. Most bulk selenides read about 0.7, as did Ge₂Sb₂Te₅, the best-measured film, while one laboratory's films and two Te-rich glasses mostly read high. It followed the changes among bulk Ge–Ga–Se glasses, but among like tellurides it did worse than assuming none. Other temperatures are unchecked, and many such glasses soften or crystallise below 600 K.", "at_300_k_w_per_m_k": 0.194, "along_x_y_and_z_at_300_k_w_per_m_k": [0.196, 0.165, 0.22], "by_temperature_w_per_m_k": {"100 K": 0.175, "150 K": 0.186, "200 K": 0.191, "250 K": 0.193, "300 K": 0.194, "400 K": 0.195, "500 K": 0.196, "600 K": 0.196}}, "run_times": ["r²SCAN+rVV10 relaxation, perturbation theory and Allen–Feldman sums in our DFT code (104 atoms): 1,152 s on 16 vCPUs (AMD EPYC)."]}